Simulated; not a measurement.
{"formula": "Ca4In5Sn2", "space_group": "P2/m", "property": "electric field gradients and quadrupole couplings", "method": {"name": "r²SCAN", "program": "dft", "known_error": "In our tests on 74 crystals, 83 quadrupole couplings of various elements lay typically 10% from the measured ones, and within 25% four times in five, though small ones can be far off."}, "notes": ["The gradients are for atoms at rest. Vzz is the tensor's principal value of largest size. A coupling is the size of eQVzz/h, for the isotope's tabulated quadrupole moment Q (Stone, IAEA, INDC(NDS)-0833, 2021). A site's number counts its element's sites in the structure's order.", "Spin–orbit coupling is left out, which can move the gradients at and beside In and Sn. In our tests it moved some heavy elements' by next to nothing, and Bi's in Bi₂Se₃ by over half."], "caution": "Some of these results are doubtful; see the notes after them.", "values": {"sites": {"Ca1": {"Vzz_1e21_V_per_m2": -0.5, "asymmetry": 0.92, "isotope": "43Ca", "quadrupole_coupling_size_MHz": 0.489, "highest_NQR_line_MHz": 0.095}, "Ca2": {"Vzz_1e21_V_per_m2": -0.71, "asymmetry": 0.48, "isotope": "43Ca", "quadrupole_coupling_size_MHz": 0.705, "highest_NQR_line_MHz": 0.147}, "In1": {"Vzz_1e21_V_per_m2": -13.1, "asymmetry": 0.2, "Vzz_axis": "at 48° to its shortest bond (to In)", "isotope": "115In", "quadrupole_coupling_size_MHz": 244, "highest_NQR_line_MHz": 40.5}, "In2": {"Vzz_1e21_V_per_m2": -5.55, "asymmetry": 0.07, "Vzz_axis": "at 34° to its shortest bond (to In)", "isotope": "115In", "quadrupole_coupling_size_MHz": 104, "highest_NQR_line_MHz": 17.3}, "In3": {"Vzz_1e21_V_per_m2": -9.61, "asymmetry": 0.09, "Vzz_axis": "at 74° to its shortest bond (to Sn)", "isotope": "115In", "quadrupole_coupling_size_MHz": 179, "highest_NQR_line_MHz": 29.9}, "Sn": {"Vzz_1e21_V_per_m2": null}}}, "structure": {"cell": {"a": 8.278, "b": 3.496, "c": 10.429, "beta": 94.82}, "sites": [["Ca", "2m", 0.2168, 0, 0.5553], ["Ca", "2m", 0.3283, 0, 0.1102], ["In", "1b", 0, 0.5, 0], ["In", "2n", 0.0496, 0.5, 0.2927], ["In", "2n", 0.3053, 0.5, 0.8375], ["Sn", "2n", 0.4409, 0.5, 0.364]], "relaxed_in": "r²SCAN", "starting_structure": "a calculated one from the Alexandria database"}, "ground_state": {"method": "r²SCAN", "program": "dft", "energy_above_hull_meV_per_atom": 146, "magnetic_order": "none"}, "notes_on_the_results": {"notes": ["In 10²¹ V/m², Vzz comes out as −4.49 (asymmetry 0.92) at Sn. That isn't given as a value, since it changes much with the k-points.", "By Löwdin's projections, In1's p orbital along the axis of Vzz holds 0.86 electrons, and the two across it 0.63 each on average; In2's p orbital along the axis of Vzz holds 0.81 electrons, and the two across it 0.67 each on average; In3's p orbital along the axis of Vzz holds 0.87 electrons, and the two across it 0.66 each on average. These counts move charge from anions to cations, so they compare only between sites with like neighbours, and to about 0.03 electron. In our tests such counts followed large changes of a gradient, but not always those of about 10%.", "At Ca1 and Ca2, a coarser mesh of k-points may change the gradient by up to a quarter, or by 0.04 × 10²¹ V/m² where it is small.", "Where the asymmetry is near 1, Vzz's sign and axis say little."]}, "run_times": {"this_property": ["r²SCAN single point with electric field gradients, 2 runs (11 atoms): 11 s (280 k-points) and 18 s (600 k-points) on 16 vCPUs (AMD EPYC).", "r²SCAN single point (11 atoms, 280 k-points): 14 s on 16 vCPUs (AMD EPYC).", "Together these used 11 vCPU-minutes."]}}